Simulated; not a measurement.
{"formula": "Y2WO6", "space_group": "P2_12_12_1", "property": "infrared spectrum", "method": {"name": "r²SCAN, from the harmonic vibrations at Γ and the Born charges", "program": "dft", "known_error": "In our tests of r²SCAN on 200 measured infrared and Raman lines of 41 crystals, half of the frequencies were within 1.6% and nine in ten within 7%, soft ones worst, but no intensity was compared with a measurement."}, "notes": ["By symmetry, the optical modes are 54A, seen in Raman spectra alone; and 53B1 + 53B2 + 53B3, seen in both Raman and infrared spectra.", "Only a few kinds of bond are examined in naming a mode's motion, so it may also stretch others.", "The lines are at their harmonic, transverse frequencies. Stability away from Γ wasn't calculated. Intensities are areas, averaged over directions and for a mole of the formula as it's written. A relative one has the largest as 100, and is null where symmetry forbids the line. Brackets give the direction of the field that is absorbed. Only the main shares of the kinetic energy are given.", "The values leave out spin–orbit coupling.", "The remaining notes are on the crystal's structure and ground state.", "A real form can lie above another if it is made at high pressure or temperature. DFT can also misrank two forms, as r²SCAN puts rutile above anatase, and hcp Co above bcc.", "In a wide-gap oxide of Ti, V, Nb, Ta, Mo or W, the gap in r²SCAN is typically 0 to 15% below the measured edge of absorption, by our tests."], "caution": "Some of these results are doubtful; see the notes after them.", "structure": {"cell": {"a": 5.231, "b": 8.58, "c": 20.807}, "sites": [["Y", "4a", 0.0083, 0.2478, 0.3006], ["Y", "4a", 0.0397, 0.7447, 0.932], ["Y", "4a", 0.0426, 0.0859, 0.0652], ["Y", "4a", 0.0886, 0.1041, 0.8347], ["W", "4a", 0.0142, 0.4773, 0.811], ["W", "4a", 0.0674, 0.4812, 0.0569], ["O", "4a", 0.1228, 0.8266, 0.6331], ["O", "4a", 0.1025, 0.8171, 0.4014], ["O", "4a", 0.179, 0.6218, 0.753], ["O", "4a", 0.1786, 0.1092, 0.3804], ["O", "4a", 0.1851, 0.0456, 0.502], ["O", "4a", 0.2074, 0.4517, 0.6212], ["O", "4a", 0.2139, 0.3793, 0.5025], ["O", "4a", 0.2081, 0.1263, 0.6407], ["O", "4a", 0.2262, 0.3181, 0.7784], ["O", "4a", 0.2407, 0.3249, 0.016], ["O", "4a", 0.2279, 0.4455, 0.3711], ["O", "4a", 0.2456, 0.0283, 0.2503]], "relaxed_in": "r²SCAN", "starting_structure": "a measured one from the Crystallography Open Database"}, "values": {"infrared_active_lines": 159, "strongest_line_cm-1": 369, "its_intensity_km_per_mol": 627, "total_intensity_km_per_mol": 9449, "highest_polar_longitudinal_frequency_cm-1": 842, "lines": [{"frequency_cm-1": 35, "symmetry": "A", "relative_intensity": null, "raman_active": true, "kinetic_energy": "Y 41%, W 37%, O 22%"}, {"frequency_cm-1": 41, "symmetry": "A", "relative_intensity": null, "raman_active": true, "kinetic_energy": "Y 41%, W 37%, O 22%"}, {"frequency_cm-1": 41, "symmetry": "B1 (∥ c)", "relative_intensity": 1, "raman_active": true, "kinetic_energy": "W 42%, Y 38%, O 20%", "motion": "shifts WO₆ groups"}, {"frequency_cm-1": 47, "symmetry": "B1 (∥ c)", "relative_intensity": 0, "raman_active": true, "kinetic_energy": "W 43%, Y 30%, O 27%", "motion": "shifts WO₆ groups"}, {"frequency_cm-1": 53, "symmetry": "B3 (∥ a)", "relative_intensity": 6, "raman_active": true, "kinetic_energy": "Y 55%, O 25%, W 19%"}, {"frequency_cm-1": 56, "symmetry": "B1 (∥ c)", "relative_intensity": 5, "raman_active": true, "kinetic_energy": "Y 62%, W 20%, O 18%"}, {"frequency_cm-1": 57, "symmetry": "A", "relative_intensity": null, "raman_active": true, "kinetic_energy": "Y 49%, W 33%, O 18%"}, {"frequency_cm-1": 59, "symmetry": "B2 (∥ b)", "relative_intensity": 0, "raman_active": true, "kinetic_energy": "Y 50%, O 26%, W 24%"}, {"frequency_cm-1": 70, "symmetry": "B3 (∥ a)", "relative_intensity": 1, "raman_active": true, "kinetic_energy": "W 42%, Y 34%, O 24%", "motion": "shifts WO₆ groups"}, {"frequency_cm-1": 72, "symmetry": "B2 (∥ b)", "relative_intensity": 0, "raman_active": true, "kinetic_energy": "W 50%, Y 33%, O 17%", "motion": "shifts WO₆ groups"}, {"frequency_cm-1": 75, "symmetry": "A", "relative_intensity": null, "raman_active": true, "kinetic_energy": "Y 50%, O 38%"}, {"frequency_cm-1": 77, "symmetry": "B3 (∥ a)", "relative_intensity": 0, "raman_active": true, "kinetic_energy": "Y 44%, W 42%"}, {"frequency_cm-1": 80, "symmetry": "B2 (∥ b)", "relative_intensity": 0, "raman_active": true, "kinetic_energy": "W 53%, O 26%, Y 21%", "motion": "shifts WO₆ groups"}, {"frequency_cm-1": 82, "symmetry": "B1 (∥ c)", "relative_intensity": 8, "raman_active": true, "kinetic_energy": "Y 41%, W 30%, O 29%"}, {"frequency_cm-1": 82, "symmetry": "A", "relative_intensity": null, "raman_active": true, "kinetic_energy": "Y 42%, W 38%, O 20%"}, {"frequency_cm-1": 84, "symmetry": "B2 (∥ b)", "relative_intensity": 2, "raman_active": true, "kinetic_energy": "Y 52%, W 25%, O 23%"}, {"frequency_cm-1": 86, "symmetry": "B2 (∥ b)", "relative_intensity": 0, "raman_active": true, "kinetic_energy": "W 45%, Y 38%, O 18%", "motion": "shifts WO₆ groups"}, {"frequency_cm-1": 87, "symmetry": "B1 (∥ c)", "relative_intensity": 0, "raman_active": true, "kinetic_energy": "Y 57%, W 26%, O 17%"}, {"frequency_cm-1": 89, "symmetry": "B3 (∥ a)", "relative_intensity": 0, "raman_active": true, "kinetic_energy": "Y 46%, W 33%, O 20%"}, {"frequency_cm-1": 96, "symmetry": "A", "relative_intensity": null, "raman_active": true, "kinetic_energy": "W 48%, O 31%, Y 21%", "motion": "shifts WO₆ groups"}, {"frequency_cm-1": 100, "symmetry": "B3 (∥ a)", "relative_intensity": 3, "raman_active": true, "kinetic_energy": "W 42%, Y 32%, O 26%"}, {"frequency_cm-1": 104, "symmetry": "A", "relative_intensity": null, "raman_active": true, "kinetic_energy": "Y 47%, W 33%, O 20%"}, {"frequency_cm-1": 104, "symmetry": "B3 (∥ a)", "relative_intensity": 12, "raman_active": true, "kinetic_energy": "Y 62%, O 20%, W 18%"}, {"frequency_cm-1": 107, "symmetry": "B2 (∥ b)", "relative_intensity": 1, "raman_active": true, "kinetic_energy": "Y 45%, W 30%, O 25%"}, {"frequency_cm-1": 108, "symmetry": "B1 (∥ c)", "relative_intensity": 4, "raman_active": true, "kinetic_energy": "Y 43%, W 43%"}, {"frequency_cm-1": 114, "symmetry": "A", "relative_intensity": null, "raman_active": true, "kinetic_energy": "Y 51%, W 37%"}, {"frequency_cm-1": 114, "symmetry": "B3 (∥ a)", "relative_intensity": 0, "raman_active": true, "kinetic_energy": "W 50%, Y 36%"}, {"frequency_cm-1": 116, "symmetry": "B2 (∥ b)", "relative_intensity": 2, "raman_active": true, "kinetic_energy": "Y 44%, W 34%, O 22%"}, {"frequency_cm-1": 124, "symmetry": "B2 (∥ b)", "relative_intensity": 0, "raman_active": true, "kinetic_energy": "Y 74%, O 17%"}, {"frequency_cm-1": 127, "symmetry": "B3 (∥ a)", "relative_intensity": 2, "raman_active": true, "kinetic_energy": "Y 41%, O 34%, W 26%"}, {"frequency_cm-1": 128, "symmetry": "B1 (∥ c)", "relative_intensity": 6, "raman_active": true, "kinetic_energy": "W 53%, O 29%, Y 18%", "motion": "shifts WO₆ groups"}, {"frequency_cm-1": 133, "symmetry": "B1 (∥ c)", "relative_intensity": 0, "raman_active": true, "kinetic_energy": "Y 51%, O 28%, W 21%"}, {"frequency_cm-1": 134, "symmetry": "A", "relative_intensity": null, "raman_active": true, "kinetic_energy": "Y 54%, O 42%"}, {"frequency_cm-1": 138, "symmetry": "A", "relative_intensity": null, "raman_active": true, "kinetic_energy": "Y 43%, W 33%, O 23%"}, {"frequency_cm-1": 141, "symmetry": "B3 (∥ a)", "relative_intensity": 0, "raman_active": true, "kinetic_energy": "O 79%, Y 19%", "motion": "bends WO₆ groups"}, {"frequency_cm-1": 144, "symmetry": "B1 (∥ c)", "relative_intensity": 4, "raman_active": true, "kinetic_energy": "Y 77%, O 20%"}, {"frequency_cm-1": 145, "symmetry": "B2 (∥ b)", "relative_intensity": 5, "raman_active": true, "kinetic_energy": "Y 55%, O 34%"}, {"frequency_cm-1": 150, "symmetry": "A", "relative_intensity": null, "raman_active": true, "kinetic_energy": "Y 46%, O 41%"}, {"frequency_cm-1": 154, "symmetry": "B2 (∥ b)", "relative_intensity": 4, "raman_active": true, "kinetic_energy": "Y 70%, O 25%"}, {"frequency_cm-1": 155, "symmetry": "A", "relative_intensity": null, "raman_active": true, "kinetic_energy": "Y 70%, O 23%"}, {"frequency_cm-1": 157, "symmetry": "B3 (∥ a)", "relative_intensity": 13, "raman_active": true, "kinetic_energy": "Y 66%, O 20%"}, {"frequency_cm-1": 158, "symmetry": "B1 (∥ c)", "relative_intensity": 0, "raman_active": true, "kinetic_energy": "Y 48%, O 40%"}, {"frequency_cm-1": 160, "symmetry": "B2 (∥ b)", "relative_intensity": 0, "raman_active": true, "kinetic_energy": "Y 82%"}, {"frequency_cm-1": 161, "symmetry": "B3 (∥ a)", "relative_intensity": 5, "raman_active": true, "kinetic_energy": "Y 68%, O 23%"}, {"frequency_cm-1": 166, "symmetry": "B3 (∥ a)", "relative_intensity": 9, "raman_active": true, "kinetic_energy": "Y 56%, O 31%"}, {"frequency_cm-1": 167, "symmetry": "B1 (∥ c)", "relative_intensity": 6, "raman_active": true, "kinetic_energy": "O 49%, Y 40%"}, {"frequency_cm-1": 170, "symmetry": "B1 (∥ c)", "relative_intensity": 6, "raman_active": true, "kinetic_energy": "Y 68%, O 21%"}, {"frequency_cm-1": 171, "symmetry": "B3 (∥ a)", "relative_intensity": 6, "raman_active": true, "kinetic_energy": "Y 54%, O 27%, W 19%"}, {"frequency_cm-1": 172, "symmetry": "A", "relative_intensity": null, "raman_active": true, "kinetic_energy": "Y 49%, O 30%, W 21%"}, {"frequency_cm-1": 173, "symmetry": "B2 (∥ b)", "relative_intensity": 2, "raman_active": true, "kinetic_energy": "Y 55%, O 28%, W 17%"}, {"frequency_cm-1": 175, "symmetry": "A", "relative_intensity": null, "raman_active": true, "kinetic_energy": "Y 57%, O 23%, W 20%"}, {"frequency_cm-1": 179, "symmetry": "B1 (∥ c)", "relative_intensity": 2, "raman_active": true, "kinetic_energy": "Y 57%, O 23%, W 20%"}, {"frequency_cm-1": 181, "symmetry": "B2 (∥ b)", "relative_intensity": 2, "raman_active": true, "kinetic_energy": "O 72%, Y 18%"}, {"frequency_cm-1": 182, "symmetry": "B3 (∥ a)", "relative_intensity": 0, "raman_active": true, "kinetic_energy": "Y 63%, O 24%"}, {"frequency_cm-1": 182, "symmetry": "A", "relative_intensity": null, "raman_active": true, "kinetic_energy": "Y 67%, O 20%"}, {"frequency_cm-1": 185, "symmetry": "B2 (∥ b)", "relative_intensity": 5, "raman_active": true, "kinetic_energy": "Y 67%, W 17%, O 16%"}, {"frequency_cm-1": 186, "symmetry": "B1 (∥ c)", "relative_intensity": 1, "raman_active": true, "kinetic_energy": "Y 63%, O 32%"}, {"frequency_cm-1": 187, "symmetry": "A", "relative_intensity": null, "raman_active": true, "kinetic_energy": "Y 70%, O 20%"}, {"frequency_cm-1": 189, "symmetry": "B3 (∥ a)", "relative_intensity": 2, "raman_active": true, "kinetic_energy": "Y 65%, O 19%, W 16%"}, {"frequency_cm-1": 193, "symmetry": "B2 (∥ b)", "relative_intensity": 4, "raman_active": true, "kinetic_energy": "Y 54%, O 29%, W 17%"}, {"frequency_cm-1": 200, "symmetry": "A", "relative_intensity": null, "raman_active": true, "kinetic_energy": "Y 49%, O 40%"}, {"frequency_cm-1": 200, "symmetry": "B1 (∥ c)", "relative_intensity": 7, "raman_active": true, "kinetic_energy": "O 49%, Y 43%"}, {"frequency_cm-1": 206, "symmetry": "B3 (∥ a)", "relative_intensity": 3, "raman_active": true, "kinetic_energy": "O 47%, Y 39%"}, {"frequency_cm-1": 207, "symmetry": "B1 (∥ c)", "relative_intensity": 1, "raman_active": true, "kinetic_energy": "Y 46%, O 28%, W 26%"}, {"frequency_cm-1": 208, "symmetry": "A", "relative_intensity": null, "raman_active": true, "kinetic_energy": "O 65%, Y 24%"}, {"frequency_cm-1": 210, "symmetry": "B2 (∥ b)", "relative_intensity": 11, "raman_active": true, "kinetic_energy": "Y 49%, O 30%, W 21%"}, {"frequency_cm-1": 214, "symmetry": "B3 (∥ a)", "relative_intensity": 0, "raman_active": true, "kinetic_energy": "Y 52%, O 27%, W 20%"}, {"frequency_cm-1": 218, "symmetry": "B3 (∥ a)", "relative_intensity": 2, "raman_active": true, "kinetic_energy": "Y 59%, O 35%"}, {"frequency_cm-1": 219, "symmetry": "A", "relative_intensity": null, "raman_active": true, "kinetic_energy": "Y 64%, O 26%"}, {"frequency_cm-1": 224, "symmetry": "B2 (∥ b)", "relative_intensity": 4, "raman_active": true, "kinetic_energy": "O 54%, Y 37%"}, {"frequency_cm-1": 224, "symmetry": "B1 (∥ c)", "relative_intensity": 2, "raman_active": true, "kinetic_energy": "Y 64%, O 25%"}, {"frequency_cm-1": 227, "symmetry": "B1 (∥ c)", "relative_intensity": 0, "raman_active": true, "kinetic_energy": "Y 60%, O 28%"}, {"frequency_cm-1": 227, "symmetry": "B2 (∥ b)", "relative_intensity": 1, "raman_active": true, "kinetic_energy": "Y 49%, O 38%"}, {"frequency_cm-1": 234, "symmetry": "B3 (∥ a)", "relative_intensity": 1, "raman_active": true, "kinetic_energy": "O 70%, Y 27%"}, {"frequency_cm-1": 234, "symmetry": "A", "relative_intensity": null, "raman_active": true, "kinetic_energy": "O 51%, Y 40%"}, {"frequency_cm-1": 239, "symmetry": "B1 (∥ c)", "relative_intensity": 0, "raman_active": true, "kinetic_energy": "O 69%, Y 23%"}, {"frequency_cm-1": 242, "symmetry": "B2 (∥ b)", "relative_intensity": 8, "raman_active": true, "kinetic_energy": "Y 49%, O 43%"}, {"frequency_cm-1": 247, "symmetry": "A", "relative_intensity": null, "raman_active": true, "kinetic_energy": "O 67%, Y 18%"}, {"frequency_cm-1": 247, "symmetry": "B3 (∥ a)", "relative_intensity": 0, "raman_active": true, "kinetic_energy": "O 66%, Y 26%", "motion": "stretches Y–O"}, {"frequency_cm-1": 248, "symmetry": "B1 (∥ c)", "relative_intensity": 20, "raman_active": true, "kinetic_energy": "O 56%, Y 38%"}, {"frequency_cm-1": 251, "symmetry": "A", "relative_intensity": null, "raman_active": true, "kinetic_energy": "O 47%, Y 45%"}, {"frequency_cm-1": 255, "symmetry": "B2 (∥ b)", "relative_intensity": 0, "raman_active": true, "kinetic_energy": "O 81%"}, {"frequency_cm-1": 259, "symmetry": "B3 (∥ a)", "relative_intensity": 11, "raman_active": true, "kinetic_energy": "O 51%, Y 33%, W 16%"}, {"frequency_cm-1": 260, "symmetry": "B3 (∥ a)", "relative_intensity": 25, "raman_active": true, "kinetic_energy": "O 67%, Y 23%"}, {"frequency_cm-1": 260, "symmetry": "B1 (∥ c)", "relative_intensity": 16, "raman_active": true, "kinetic_energy": "O 78%", "motion": "bends WO₆ groups"}, {"frequency_cm-1": 261, "symmetry": "B2 (∥ b)", "relative_intensity": 2, "raman_active": true, "kinetic_energy": "O 51%, Y 34%, W 15%"}, {"frequency_cm-1": 264, "symmetry": "A", "relative_intensity": null, "raman_active": true, "kinetic_energy": "O 70%, Y 19%"}, {"frequency_cm-1": 266, "symmetry": "B1 (∥ c)", "relative_intensity": 6, "raman_active": true, "kinetic_energy": "O 54%, Y 35%"}, {"frequency_cm-1": 269, "symmetry": "A", "relative_intensity": null, "raman_active": true, "kinetic_energy": "O 65%, Y 24%", "motion": "bends WO₆ groups"}, {"frequency_cm-1": 270, "symmetry": "B3 (∥ a)", "relative_intensity": 0, "raman_active": true, "kinetic_energy": "O 59%, Y 29%"}, {"frequency_cm-1": 274, "symmetry": "B1 (∥ c)", "relative_intensity": 3, "raman_active": true, "kinetic_energy": "O 62%, Y 29%", "motion": "stretches Y–O"}, {"frequency_cm-1": 275, "symmetry": "B2 (∥ b)", "relative_intensity": 2, "raman_active": true, "kinetic_energy": "O 68%, Y 24%"}, {"frequency_cm-1": 280, "symmetry": "A", "relative_intensity": null, "raman_active": true, "kinetic_energy": "O 67%, Y 23%"}, {"frequency_cm-1": 282, "symmetry": "B3 (∥ a)", "relative_intensity": 10, "raman_active": true, "kinetic_energy": "O 58%, Y 28%"}, {"frequency_cm-1": 282, "symmetry": "B2 (∥ b)", "relative_intensity": 9, "raman_active": true, "kinetic_energy": "O 56%, Y 35%"}, {"frequency_cm-1": 285, "symmetry": "A", "relative_intensity": null, "raman_active": true, "kinetic_energy": "O 68%, Y 20%"}, {"frequency_cm-1": 287, "symmetry": "B1 (∥ c)", "relative_intensity": 5, "raman_active": true, "kinetic_energy": "O 64%, W 22%"}, {"frequency_cm-1": 289, "symmetry": "B2 (∥ b)", "relative_intensity": 2, "raman_active": true, "kinetic_energy": "O 64%, W 19%, Y 17%"}, {"frequency_cm-1": 290, "symmetry": "B3 (∥ a)", "relative_intensity": 1, "raman_active": true, "kinetic_energy": "O 76%, Y 16%"}, {"frequency_cm-1": 293, "symmetry": "B2 (∥ b)", "relative_intensity": 5, "raman_active": true, "kinetic_energy": "O 75%, Y 21%"}, {"frequency_cm-1": 296, "symmetry": "B2 (∥ b)", "relative_intensity": 37, "raman_active": true, "kinetic_energy": "O 78%", "motion": "bends WO₆ groups"}, {"frequency_cm-1": 297, "symmetry": "B1 (∥ c)", "relative_intensity": 3, "raman_active": true, "kinetic_energy": "O 77%, Y 20%"}, {"frequency_cm-1": 298, "symmetry": "A", "relative_intensity": null, "raman_active": true, "kinetic_energy": "O 82%", "motion": "bends WO₆ groups"}, {"frequency_cm-1": 308, "symmetry": "B3 (∥ a)", "relative_intensity": 0, "raman_active": true, "kinetic_energy": "O 81%"}, {"frequency_cm-1": 310, "symmetry": "B2 (∥ b)", "relative_intensity": 0, "raman_active": true, "kinetic_energy": "O 93%", "motion": "bends WO₆ groups"}, {"frequency_cm-1": 311, "symmetry": "A", "relative_intensity": null, "raman_active": true, "kinetic_energy": "O 81%", "motion": "bends WO₆ groups"}, {"frequency_cm-1": 312, "symmetry": "B1 (∥ c)", "relative_intensity": 8, "raman_active": true, "kinetic_energy": "O 85%", "motion": "bends WO₆ groups"}, {"frequency_cm-1": 317, "symmetry": "B3 (∥ a)", "relative_intensity": 9, "raman_active": true, "kinetic_energy": "O 86%", "motion": "bends WO₆ groups"}, {"frequency_cm-1": 317, "symmetry": "A", "relative_intensity": null, "raman_active": true, "kinetic_energy": "O 94%", "motion": "bends WO₆ groups"}, {"frequency_cm-1": 319, "symmetry": "B1 (∥ c)", "relative_intensity": 30, "raman_active": true, "kinetic_energy": "O 82%", "motion": "bends WO₆ groups"}, {"frequency_cm-1": 325, "symmetry": "B2 (∥ b)", "relative_intensity": 65, "raman_active": true, "kinetic_energy": "O 89%", "motion": "bends WO₆ groups"}, {"frequency_cm-1": 327, "symmetry": "B1 (∥ c)", "relative_intensity": 2, "raman_active": true, "kinetic_energy": "O 87%", "motion": "bends WO₆ groups"}, {"frequency_cm-1": 334, "symmetry": "B2 (∥ b)", "relative_intensity": 24, "raman_active": true, "kinetic_energy": "O 90%", "motion": "bends WO₆ groups"}, {"frequency_cm-1": 346, "symmetry": "B3 (∥ a)", "relative_intensity": 1, "raman_active": true, "kinetic_energy": "O 93%", "motion": "bends WO₆ groups"}, {"frequency_cm-1": 349, "symmetry": "B1 (∥ c)", "relative_intensity": 28, "raman_active": true, "kinetic_energy": "O 93%", "motion": "bends WO₆ groups"}, {"frequency_cm-1": 353, "symmetry": "A", "relative_intensity": null, "raman_active": true, "kinetic_energy": "O 93%", "motion": "bends WO₆ groups"}, {"frequency_cm-1": 359, "symmetry": "B3 (∥ a)", "relative_intensity": 8, "raman_active": true, "kinetic_energy": "O 88%", "motion": "bends WO₆ groups"}, {"frequency_cm-1": 361, "symmetry": "B1 (∥ c)", "relative_intensity": 0, "raman_active": true, "kinetic_energy": "O 85%", "motion": "bends WO₆ groups"}, {"frequency_cm-1": 365, "symmetry": "B3 (∥ a)", "relative_intensity": 52, "raman_active": true, "kinetic_energy": "O 92%", "motion": "bends WO₆ groups"}, {"frequency_cm-1": 369, "symmetry": "B2 (∥ b)", "relative_intensity": 100, "raman_active": true, "kinetic_energy": "O 90%", "motion": "bends WO₆ groups"}, {"frequency_cm-1": 371, "symmetry": "B1 (∥ c)", "relative_intensity": 20, "raman_active": true, "kinetic_energy": "O 92%", "motion": "stretches Y–O"}, {"frequency_cm-1": 371, "symmetry": "A", "relative_intensity": null, "raman_active": true, "kinetic_energy": "O 90%", "motion": "bends WO₆ groups"}, {"frequency_cm-1": 379, "symmetry": "B2 (∥ b)", "relative_intensity": 0, "raman_active": true, "kinetic_energy": "O 95%", "motion": "bends WO₆ groups"}, {"frequency_cm-1": 390, "symmetry": "A", "relative_intensity": null, "raman_active": true, "kinetic_energy": "O 88%", "motion": "bends WO₆ groups"}, {"frequency_cm-1": 390, "symmetry": "B3 (∥ a)", "relative_intensity": 48, "raman_active": true, "kinetic_energy": "O 90%", "motion": "bends WO₆ groups"}, {"frequency_cm-1": 393, "symmetry": "A", "relative_intensity": null, "raman_active": true, "kinetic_energy": "O 90%", "motion": "stretches Y–O"}, {"frequency_cm-1": 396, "symmetry": "B2 (∥ b)", "relative_intensity": 38, "raman_active": true, "kinetic_energy": "O 90%", "motion": "bends WO₆ groups"}, {"frequency_cm-1": 397, "symmetry": "B3 (∥ a)", "relative_intensity": 47, "raman_active": true, "kinetic_energy": "O 87%", "motion": "stretches Y–O"}, {"frequency_cm-1": 397, "symmetry": "A", "relative_intensity": null, "raman_active": true, "kinetic_energy": "O 89%", "motion": "bends WO₆ groups"}, {"frequency_cm-1": 402, "symmetry": "B1 (∥ c)", "relative_intensity": 10, "raman_active": true, "kinetic_energy": "O 88%", "motion": "bends WO₆ groups"}, {"frequency_cm-1": 409, "symmetry": "B2 (∥ b)", "relative_intensity": 23, "raman_active": true, "kinetic_energy": "O 90%", "motion": "bends WO₆ groups"}, {"frequency_cm-1": 412, "symmetry": "B3 (∥ a)", "relative_intensity": 15, "raman_active": true, "kinetic_energy": "O 93%", "motion": "bends WO₆ groups"}, {"frequency_cm-1": 415, "symmetry": "B1 (∥ c)", "relative_intensity": 0, "raman_active": true, "kinetic_energy": "O 93%", "motion": "bends WO₆ groups"}, {"frequency_cm-1": 417, "symmetry": "B1 (∥ c)", "relative_intensity": 42, "raman_active": true, "kinetic_energy": "O 92%", "motion": "bends WO₆ groups"}, {"frequency_cm-1": 418, "symmetry": "A", "relative_intensity": null, "raman_active": true, "kinetic_energy": "O 92%", "motion": "bends WO₆ groups"}, {"frequency_cm-1": 428, "symmetry": "B2 (∥ b)", "relative_intensity": 3, "raman_active": true, "kinetic_energy": "O 89%", "motion": "bends WO₆ groups"}, {"frequency_cm-1": 429, "symmetry": "B2 (∥ b)", "relative_intensity": 14, "raman_active": true, "kinetic_energy": "O 91%", "motion": "bends WO₆ groups"}, {"frequency_cm-1": 433, "symmetry": "B3 (∥ a)", "relative_intensity": 2, "raman_active": true, "kinetic_energy": "O 96%", "motion": "bends WO₆ groups"}, {"frequency_cm-1": 436, "symmetry": "B1 (∥ c)", "relative_intensity": 2, "raman_active": true, "kinetic_energy": "O 96%", "motion": "bends WO₆ groups"}, {"frequency_cm-1": 442, "symmetry": "A", "relative_intensity": null, "raman_active": true, "kinetic_energy": "O 94%", "motion": "bends WO₆ groups"}, {"frequency_cm-1": 443, "symmetry": "B3 (∥ a)", "relative_intensity": 7, "raman_active": true, "kinetic_energy": "O 92%", "motion": "bends WO₆ groups"}, {"frequency_cm-1": 465, "symmetry": "B1 (∥ c)", "relative_intensity": 87, "raman_active": true, "kinetic_energy": "O 92%", "motion": "bends WO₆ groups"}, {"frequency_cm-1": 467, "symmetry": "B2 (∥ b)", "relative_intensity": 17, "raman_active": true, "kinetic_energy": "O 97%", "motion": "bends WO₆ groups"}, {"frequency_cm-1": 468, "symmetry": "B2 (∥ b)", "relative_intensity": 0, "raman_active": true, "kinetic_energy": "O 94%", "motion": "bends WO₆ groups"}, {"frequency_cm-1": 469, "symmetry": "A", "relative_intensity": null, "raman_active": true, "kinetic_energy": "O 93%", "motion": "bends WO₆ groups"}, {"frequency_cm-1": 476, "symmetry": "B1 (∥ c)", "relative_intensity": 27, "raman_active": true, "kinetic_energy": "O 95%", "motion": "bends WO₆ groups"}, {"frequency_cm-1": 479, "symmetry": "B3 (∥ a)", "relative_intensity": 11, "raman_active": true, "kinetic_energy": "O 96%", "motion": "stretches Y–O"}, {"frequency_cm-1": 480, "symmetry": "A", "relative_intensity": null, "raman_active": true, "kinetic_energy": "O 96%", "motion": "stretches Y–O"}, {"frequency_cm-1": 501, "symmetry": "B3 (∥ a)", "relative_intensity": 42, "raman_active": true, "kinetic_energy": "O 92%", "motion": "bends WO₆ groups"}, {"frequency_cm-1": 503, "symmetry": "A", "relative_intensity": null, "raman_active": true, "kinetic_energy": "O 92%", "motion": "bends WO₆ groups"}, {"frequency_cm-1": 506, "symmetry": "B3 (∥ a)", "relative_intensity": 15, "raman_active": true, "kinetic_energy": "O 97%", "motion": "bends WO₆ groups"}, {"frequency_cm-1": 509, "symmetry": "B1 (∥ c)", "relative_intensity": 17, "raman_active": true, "kinetic_energy": "O 97%", "motion": "bends WO₆ groups"}, {"frequency_cm-1": 521, "symmetry": "B2 (∥ b)", "relative_intensity": 4, "raman_active": true, "kinetic_energy": "O 95%", "motion": "bends WO₆ groups"}, {"frequency_cm-1": 524, "symmetry": "B1 (∥ c)", "relative_intensity": 10, "raman_active": true, "kinetic_energy": "O 95%", "motion": "bends WO₆ groups"}, {"frequency_cm-1": 528, "symmetry": "A", "relative_intensity": null, "raman_active": true, "kinetic_energy": "O 98%", "motion": "stretches Y–O"}, {"frequency_cm-1": 529, "symmetry": "B3 (∥ a)", "relative_intensity": 7, "raman_active": true, "kinetic_energy": "O 99%", "motion": "stretches Y–O"}, {"frequency_cm-1": 532, "symmetry": "B2 (∥ b)", "relative_intensity": 3, "raman_active": true, "kinetic_energy": "O 99%", "motion": "stretches W–O antisymmetrically"}, {"frequency_cm-1": 534, "symmetry": "B1 (∥ c)", "relative_intensity": 0, "raman_active": true, "kinetic_energy": "O 99%", "motion": "stretches W–O antisymmetrically"}, {"frequency_cm-1": 541, "symmetry": "B2 (∥ b)", "relative_intensity": 0, "raman_active": true, "kinetic_energy": "O 98%", "motion": "bends WO₆ groups"}, {"frequency_cm-1": 542, "symmetry": "B3 (∥ a)", "relative_intensity": 7, "raman_active": true, "kinetic_energy": "O 97%", "motion": "bends WO₆ groups"}, {"frequency_cm-1": 542, "symmetry": "B1 (∥ c)", "relative_intensity": 1, "raman_active": true, "kinetic_energy": "O 98%", "motion": "bends WO₆ groups"}, {"frequency_cm-1": 543, "symmetry": "A", "relative_intensity": null, "raman_active": true, "kinetic_energy": "O 98%", "motion": "bends WO₆ groups"}, {"frequency_cm-1": 551, "symmetry": "B2 (∥ b)", "relative_intensity": 18, "raman_active": true, "kinetic_energy": "O 97%", "motion": "stretches Y–O"}, {"frequency_cm-1": 557, "symmetry": "B3 (∥ a)", "relative_intensity": 4, "raman_active": true, "kinetic_energy": "O 98%", "motion": "bends WO₆ groups"}, {"frequency_cm-1": 557, "symmetry": "A", "relative_intensity": null, "raman_active": true, "kinetic_energy": "O 99%", "motion": "bends WO₆ groups"}, {"frequency_cm-1": 560, "symmetry": "A", "relative_intensity": null, "raman_active": true, "kinetic_energy": "O 97%", "motion": "bends WO₆ groups"}, {"frequency_cm-1": 565, "symmetry": "A", "relative_intensity": null, "raman_active": true, "kinetic_energy": "O 97%", "motion": "stretches W–O antisymmetrically"}, {"frequency_cm-1": 565, "symmetry": "B2 (∥ b)", "relative_intensity": 3, "raman_active": true, "kinetic_energy": "O 97%", "motion": "stretches W–O antisymmetrically"}, {"frequency_cm-1": 566, "symmetry": "B1 (∥ c)", "relative_intensity": 9, "raman_active": true, "kinetic_energy": "O 98%", "motion": "bends WO₆ groups"}, {"frequency_cm-1": 566, "symmetry": "B3 (∥ a)", "relative_intensity": 0, "raman_active": true, "kinetic_energy": "O 98%", "motion": "bends WO₆ groups"}, {"frequency_cm-1": 572, "symmetry": "B2 (∥ b)", "relative_intensity": 0, "raman_active": true, "kinetic_energy": "O 97%", "motion": "bends WO₆ groups"}, {"frequency_cm-1": 577, "symmetry": "B3 (∥ a)", "relative_intensity": 14, "raman_active": true, "kinetic_energy": "O 97%", "motion": "stretches Y–O"}, {"frequency_cm-1": 579, "symmetry": "B1 (∥ c)", "relative_intensity": 11, "raman_active": true, "kinetic_energy": "O 97%", "motion": "stretches W–O antisymmetrically"}, {"frequency_cm-1": 581, "symmetry": "A", "relative_intensity": null, "raman_active": true, "kinetic_energy": "O 98%", "motion": "bends WO₆ groups"}, {"frequency_cm-1": 599, "symmetry": "B3 (∥ a)", "relative_intensity": 27, "raman_active": true, "kinetic_energy": "O 97%", "motion": "stretches Y–O"}, {"frequency_cm-1": 605, "symmetry": "A", "relative_intensity": null, "raman_active": true, "kinetic_energy": "O 98%", "motion": "stretches W–O antisymmetrically"}, {"frequency_cm-1": 607, "symmetry": "B2 (∥ b)", "relative_intensity": 10, "raman_active": true, "kinetic_energy": "O 98%", "motion": "stretches W–O antisymmetrically"}, {"frequency_cm-1": 610, "symmetry": "B2 (∥ b)", "relative_intensity": 15, "raman_active": true, "kinetic_energy": "O 98%", "motion": "stretches Y–O"}, {"frequency_cm-1": 611, "symmetry": "B1 (∥ c)", "relative_intensity": 4, "raman_active": true, "kinetic_energy": "O 97%", "motion": "stretches W–O antisymmetrically"}, {"frequency_cm-1": 613, "symmetry": "B3 (∥ a)", "relative_intensity": 0, "raman_active": true, "kinetic_energy": "O 98%", "motion": "bends WO₆ groups"}, {"frequency_cm-1": 614, "symmetry": "A", "relative_intensity": null, "raman_active": true, "kinetic_energy": "O 98%", "motion": "bends WO₆ groups"}, {"frequency_cm-1": 618, "symmetry": "B3 (∥ a)", "relative_intensity": 13, "raman_active": true, "kinetic_energy": "O 98%", "motion": "stretches W–O antisymmetrically"}, {"frequency_cm-1": 622, "symmetry": "A", "relative_intensity": null, "raman_active": true, "kinetic_energy": "O 98%", "motion": "stretches W–O antisymmetrically"}, {"frequency_cm-1": 623, "symmetry": "B1 (∥ c)", "relative_intensity": 21, "raman_active": true, "kinetic_energy": "O 97%", "motion": "bends WO₆ groups"}, {"frequency_cm-1": 629, "symmetry": "B2 (∥ b)", "relative_intensity": 4, "raman_active": true, "kinetic_energy": "O 98%", "motion": "bends WO₆ groups"}, {"frequency_cm-1": 630, "symmetry": "B1 (∥ c)", "relative_intensity": 0, "raman_active": true, "kinetic_energy": "O 98%", "motion": "bends WO₆ groups"}, {"frequency_cm-1": 643, "symmetry": "B3 (∥ a)", "relative_intensity": 27, "raman_active": true, "kinetic_energy": "O 96%", "motion": "stretches W–O antisymmetrically"}, {"frequency_cm-1": 645, "symmetry": "B2 (∥ b)", "relative_intensity": 16, "raman_active": true, "kinetic_energy": "O 97%", "motion": "stretches W–O antisymmetrically"}, {"frequency_cm-1": 650, "symmetry": "B1 (∥ c)", "relative_intensity": 48, "raman_active": true, "kinetic_energy": "O 96%", "motion": "stretches W–O antisymmetrically"}, {"frequency_cm-1": 652, "symmetry": "B2 (∥ b)", "relative_intensity": 0, "raman_active": true, "kinetic_energy": "O 95%", "motion": "stretches W–O antisymmetrically"}, {"frequency_cm-1": 652, "symmetry": "A", "relative_intensity": null, "raman_active": true, "kinetic_energy": "O 95%", "motion": "stretches W–O antisymmetrically"}, {"frequency_cm-1": 654, "symmetry": "A", "relative_intensity": null, "raman_active": true, "kinetic_energy": "O 95%", "motion": "stretches W–O antisymmetrically"}, {"frequency_cm-1": 661, "symmetry": "B1 (∥ c)", "relative_intensity": 2, "raman_active": true, "kinetic_energy": "O 96%", "motion": "stretches W–O antisymmetrically"}, {"frequency_cm-1": 668, "symmetry": "B2 (∥ b)", "relative_intensity": 4, "raman_active": true, "kinetic_energy": "O 95%", "motion": "stretches W–O antisymmetrically"}, {"frequency_cm-1": 671, "symmetry": "B3 (∥ a)", "relative_intensity": 20, "raman_active": true, "kinetic_energy": "O 94%", "motion": "stretches W–O antisymmetrically"}, {"frequency_cm-1": 683, "symmetry": "B1 (∥ c)", "relative_intensity": 0, "raman_active": true, "kinetic_energy": "O 93%", "motion": "stretches W–O antisymmetrically"}, {"frequency_cm-1": 704, "symmetry": "B1 (∥ c)", "relative_intensity": 4, "raman_active": true, "kinetic_energy": "O 94%", "motion": "stretches W–O antisymmetrically"}, {"frequency_cm-1": 704, "symmetry": "B3 (∥ a)", "relative_intensity": 8, "raman_active": true, "kinetic_energy": "O 91%", "motion": "stretches W–O antisymmetrically"}, {"frequency_cm-1": 707, "symmetry": "A", "relative_intensity": null, "raman_active": true, "kinetic_energy": "O 92%", "motion": "stretches W–O antisymmetrically"}, {"frequency_cm-1": 708, "symmetry": "B2 (∥ b)", "relative_intensity": 21, "raman_active": true, "kinetic_energy": "O 93%", "motion": "stretches W–O antisymmetrically"}, {"frequency_cm-1": 721, "symmetry": "B3 (∥ a)", "relative_intensity": 3, "raman_active": true, "kinetic_energy": "O 91%", "motion": "stretches W–O antisymmetrically"}, {"frequency_cm-1": 732, "symmetry": "B1 (∥ c)", "relative_intensity": 5, "raman_active": true, "kinetic_energy": "O 91%", "motion": "stretches W–O antisymmetrically"}, {"frequency_cm-1": 749, "symmetry": "A", "relative_intensity": null, "raman_active": true, "kinetic_energy": "O 91%", "motion": "stretches W–O antisymmetrically"}, {"frequency_cm-1": 755, "symmetry": "B3 (∥ a)", "relative_intensity": 0, "raman_active": true, "kinetic_energy": "O 90%", "motion": "stretches W–O antisymmetrically"}, {"frequency_cm-1": 761, "symmetry": "B2 (∥ b)", "relative_intensity": 0, "raman_active": true, "kinetic_energy": "O 90%", "motion": "stretches W–O antisymmetrically"}, {"frequency_cm-1": 809, "symmetry": "B2 (∥ b)", "relative_intensity": 3, "raman_active": true, "kinetic_energy": "O 99%", "motion": "stretches W–O symmetrically"}, {"frequency_cm-1": 809, "symmetry": "A", "relative_intensity": null, "raman_active": true, "kinetic_energy": "O 99%", "motion": "stretches W–O symmetrically"}, {"frequency_cm-1": 813, "symmetry": "B1 (∥ c)", "relative_intensity": 0, "raman_active": true, "kinetic_energy": "O 99%", "motion": "stretches W–O symmetrically"}, {"frequency_cm-1": 814, "symmetry": "B3 (∥ a)", "relative_intensity": 1, "raman_active": true, "kinetic_energy": "O 99%", "motion": "stretches W–O symmetrically"}, {"frequency_cm-1": 835, "symmetry": "A", "relative_intensity": null, "raman_active": true, "kinetic_energy": "O 99%", "motion": "stretches W–O symmetrically"}, {"frequency_cm-1": 835, "symmetry": "B3 (∥ a)", "relative_intensity": 0, "raman_active": true, "kinetic_energy": "O 99%", "motion": "stretches W–O symmetrically"}, {"frequency_cm-1": 836, "symmetry": "B1 (∥ c)", "relative_intensity": 0, "raman_active": true, "kinetic_energy": "O 99%", "motion": "stretches W–O symmetrically"}, {"frequency_cm-1": 837, "symmetry": "B2 (∥ b)", "relative_intensity": 4, "raman_active": true, "kinetic_energy": "O 98%", "motion": "stretches W–O symmetrically"}]}, "ground_state": {"method": "r²SCAN", "program": "dft", "energy_above_hull_meV_per_atom": 25, "magnetic_order": "none"}, "notes_on_the_results": {"notes": ["The second strongest line, at 465 cm⁻¹, is 87% as strong as the strongest, so a small error could make them change places.", "The Born charges, as means over directions and each element's atoms, are 4.01 for Y, 6.59 for W and −2.43 for O. A line's dipole needn't follow from the mean Born charges, since their principal values run from 3.11 to 4.63 for Y and from −4.42 to −0.90 for O.", "The remaining notes are on the crystal's structure and ground state.", "The crystal lies 25 meV per atom above another structure of this formula, one from the Materials Project in space group P2/c."]}, "run_times": {"this_property": ["r²SCAN DFPT Γ-point phonons, permittivity and Born charges with their ground state (72 atoms, 12 k-points, further k-points of its own for the field's response): 19 min on 16 vCPUs (AMD EPYC)."]}}